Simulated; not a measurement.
{"material": "amorphous Ti₀.₉Sr₀.₁O₁.₉ on GaN", "family": "amorphous insulators on GaN and silicon carbide", "design": {"channel": "GaN", "host": "Ti", "guest": "Sr", "share": 0.1, "nitrogen": 0}, "what": "one periodic stack of amorphous Ti₀.₉Sr₀.₁O₁.₉ and GaN(0001), with two interfaces", "formula": "Ga120Sr4Ti34H18N120O81", "method": "Quenched from the melt with the learned potential PET-MAD, and partly relaxed in r²SCAN with the channel's inner planes held. The barriers use this stack's line-up, HSE06 edges for the channel, and dielectric-dependent PBE0 edges for the vibrating glass. The channel is two mirrored halves, whose backs are capped with hydrogen and face each other across a gap.", "check_against_measurements": {"summary": "Barriers for holes were compared with 18 photoemission values from three groups, mostly of simple oxides on GaN. A change of insulator within one group's values was 0.63 eV off, against 1.03 eV for predicting no change, but among the metal oxides alone it was hardly better than predicting no change. Barriers for electrons failed the same check (1.6 eV off, no better than no change), and oxynitrides, the interface's own dipole and the other properties are unchecked.", "properties": {"barrier for holes": {"bar": "missed, with an error in a change of 0.63 eV, where 0.5 was allowed and predicting no change gives 1.03", "least_change_taken_as_resolved": "0.65 eV"}}, "failed": {"barrier for electrons": "an error in a change of 1.63 eV, against a bar of 0.50 and 1.60 for predicting no change"}}, "known_limit": "Against 12 measured cases on GaN and SiC, ten of this method's conduction edges were within about 0.8 eV, as often high as low. MgO's was about 3 eV too low, and that of an oxide of Al and Ti 1.5 eV too high. So a change in the barrier for electrons between insulators was no better than predicting none.", "caveats": ["By our own rule, a cell is partly crystallised if its cations' strongest Bragg peak is over half a perfect crystal's. Glassy ones have 0.15 to 0.4 of it, and some lie between.", "The hybrid's gaps of these glasses can miss those of real films by about 2 eV either way. Silica's is 9.9 eV against a measured 8.9 (Afanas'ev and Stesmans, 2000), and MgO's barriers on GaN are 2.3 eV for holes and 0.1 for electrons, against a measured 1.2 and 2.8 (Supardan and colleagues, 2019)."], "against_photoemission": "This very pair wasn't compared. In the check's TiO₂ on GaN, the insulator's conduction edge over the channel's valence edge is 0.53 eV above one group's measured value, and the barrier for holes is 0.34 eV above one group's measured value. This design may miss by another amount.", "quench_ps": 13.8, "partly_crystallised": false, "strongest_bragg_peak_of_the_cations": 0.334, "barriers_ev": {"electrons": 0.31, "holes": 1.161}, "r2scan_gap_at_one_k_point_ev": 2.329, "largest_force_left_ev_angstrom": 0.094, "structure_from_learned_potential": {"lattice_angstrom": [[9.567, 5.524, 0.0], [-9.567, 5.524, 0.0], [0.0, 0.0, 45.924]], "sites_fractional": [["Ga", 0.0001, 0.5013, 0.6101], ["Ga", 0.1603, 0.832, 0.6105], ["Ga", 0.0003, 0.0009, 0.6103], ["Ga", 0.16, 0.3309, 0.6111], ["Ga", 0.3302, 0.6712, 0.6115], ["Ga", 0.3303, 0.1709, 0.6104], ["Ga", 0.4996, 0.5014, 0.6115], ["Ga", 0.6602, 0.8315, 0.611], ["Ga", 0.4998, 0.0018, 0.6105], ["Ga", 0.6596, 0.3314, 0.6112], ["Ga", 0.8294, 0.6698, 0.6107], ["Ga", 0.8299, 0.1702, 0.6108], ["N", 0.1645, 0.6685, 0.596], ["N", 0.33, 0.0011, 0.5984], ["N", 0.1636, 0.168, 0.5958], ["N", 0.33, 0.501, 0.5991], ["N", 0.497, 0.8343, 0.5963], ["N", 0.4969, 0.3355, 0.5961], ["N", 0.6632, 0.6675, 0.5963], ["N", 0.8301, 0.0005, 0.5987], ["N", 0.6639, 0.1684, 0.596], ["N", 0.8298, 0.5006, 0.5986], ["N", 0.9957, 0.833, 0.5959], ["N", 0.9971, 0.3336, 0.596], ["Ga", 0.1667, 0.667, 0.5542], ["Ga", 0.333, 0.0001, 0.555], ["Ga", 0.1664, 0.167, 0.5541], ["Ga", 0.333, 0.5002, 0.5554], ["Ga", 0.4996, 0.8333, 0.5544], ["Ga", 0.4998, 0.3338, 0.5543], ["Ga", 0.6662, 0.6667, 0.5544], ["Ga", 0.8329, 0.0, 0.5552], ["Ga", 0.6665, 0.167, 0.5543], ["Ga", 0.8327, 0.5, 0.5551], ["Ga", 0.9995, 0.8332, 0.5541], ["Ga", 0.9998, 0.3332, 0.5542], ["N", 0.0, 0.5, 0.5405], ["N", 0.1667, 0.8333, 0.5405], ["N", 0.0, 0.0, 0.5405], ["N", 0.1667, 0.3333, 0.5405], ["N", 0.3333, 0.6667, 0.5405], ["N", 0.3333, 0.1667, 0.5405], ["N", 0.5, 0.5, 0.5405], ["N", 0.6667, 0.8333, 0.5405], ["N", 0.5, 0.0, 0.5405], ["N", 0.6667, 0.3333, 0.5405], ["N", 0.8333, 0.6667, 0.5405], ["N", 0.8333, 0.1667, 0.5405], ["Ga", 0.0, 0.5, 0.4978], ["Ga", 0.1667, 0.8333, 0.4978], ["Ga", 0.0, 0.0, 0.4978], ["Ga", 0.1667, 0.3333, 0.4978], ["Ga", 0.3333, 0.6667, 0.4978], ["Ga", 0.3333, 0.1667, 0.4978], ["Ga", 0.5, 0.5, 0.4978], ["Ga", 0.6667, 0.8333, 0.4978], ["Ga", 0.5, 0.0, 0.4978], ["Ga", 0.6667, 0.3333, 0.4978], ["Ga", 0.8333, 0.6667, 0.4978], ["Ga", 0.8333, 0.1667, 0.4978], ["N", 0.1667, 0.6667, 0.4839], ["N", 0.3333, 1.0, 0.4839], ["N", 0.1667, 0.1667, 0.4839], ["N", 0.3333, 0.5, 0.4839], ["N", 0.5, 0.8333, 0.4839], ["N", 0.5, 0.3333, 0.4839], ["N", 0.6667, 0.6667, 0.4839], ["N", 0.8333, 1.0, 0.4839], ["N", 0.6667, 0.1667, 0.4839], ["N", 0.8333, 0.5, 0.4839], ["N", 0.0, 0.8333, 0.4839], ["N", 1.0, 0.3333, 0.4839], ["Ga", 0.1667, 0.6667, 0.4413], ["Ga", 0.3333, 1.0, 0.4413], ["Ga", 0.1667, 0.1667, 0.4413], ["Ga", 0.3333, 0.5, 0.4413], ["Ga", 0.5, 0.8333, 0.4413], ["Ga", 0.5, 0.3333, 0.4413], ["Ga", 0.6667, 0.6667, 0.4413], ["Ga", 0.8333, 1.0, 0.4413], ["Ga", 0.6667, 0.1667, 0.4413], ["Ga", 0.8333, 0.5, 0.4413], ["Ga", 0.0, 0.8333, 0.4413], ["Ga", 1.0, 0.3333, 0.4413], ["N", 0.0, 0.5, 0.4274], ["N", 0.1667, 0.8333, 0.4274], ["N", 0.0, 0.0, 0.4274], ["N", 0.1667, 0.3333, 0.4274], ["N", 0.3333, 0.6667, 0.4274], ["N", 0.3333, 0.1667, 0.4274], ["N", 0.5, 0.5, 0.4274], ["N", 0.6667, 0.8333, 0.4274], ["N", 0.5, 0.0, 0.4274], ["N", 0.6667, 0.3333, 0.4274], ["N", 0.8333, 0.6667, 0.4274], ["N", 0.8333, 0.1667, 0.4274], ["Ga", 0.0, 0.5, 0.3847], ["Ga", 0.1667, 0.8333, 0.3847], ["Ga", 0.0, 0.0, 0.3847], ["Ga", 0.1667, 0.3333, 0.3847], ["Ga", 0.3333, 0.6667, 0.3847], ["Ga", 0.3333, 0.1667, 0.3847], ["Ga", 0.5, 0.5, 0.3847], ["Ga", 0.6667, 0.8333, 0.3847], ["Ga", 0.5, 0.0, 0.3847], ["Ga", 0.6667, 0.3333, 0.3847], ["Ga", 0.8333, 0.6667, 0.3847], ["Ga", 0.8333, 0.1667, 0.3847], ["N", 0.1667, 0.6667, 0.3708], ["N", 0.3333, 1.0, 0.3708], ["N", 0.1667, 0.1667, 0.3708], ["N", 0.3333, 0.5, 0.3708], ["N", 0.5, 0.8333, 0.3708], ["N", 0.5, 0.3333, 0.3708], ["N", 0.6667, 0.6667, 0.3708], ["N", 0.8333, 1.0, 0.3708], ["N", 0.6667, 0.1667, 0.3708], ["N", 0.8333, 0.5, 0.3708], ["N", 0.0, 0.8333, 0.3708], ["N", 1.0, 0.3333, 0.3708], ["H", 0.3333, 1.0, 0.3486], ["H", 0.1667, 0.1667, 0.3486], ["H", 0.3333, 0.5, 0.3486], ["H", 0.5, 0.8333, 0.3486], ["H", 0.6667, 0.6667, 0.3486], ["H", 0.6667, 0.1667, 0.3486], ["H", 0.8333, 0.5, 0.3486], ["H", 0.0, 0.8333, 0.3486], ["H", 1.0, 0.3333, 0.3486], ["Ga", 0.9997, 0.4981, 0.0007], ["Ga", 0.1651, 0.8297, 0.9996], ["Ga", 0.0012, 0.9973, 0.0003], ["Ga", 0.1643, 0.3315, 0.9997], ["Ga", 0.331, 0.668, 0.9999], ["Ga", 0.3305, 0.1674, 0.0004], ["Ga", 0.4982, 0.5005, 0.0027], ["Ga", 0.6637, 0.8319, 0.9984], ["Ga", 0.4969, 1.0, 0.0004], ["Ga", 0.6625, 0.3308, 0.0002], ["Ga", 0.8315, 0.6664, 1.0], ["Ga", 0.8279, 0.1615, 0.9998], ["N", 0.1644, 0.6649, 0.0146], ["N", 0.329, 0.9992, 0.0131], ["N", 0.1644, 0.1656, 0.0145], ["N", 0.3293, 0.4999, 0.0137], ["N", 0.4977, 0.8324, 0.014], ["N", 0.4977, 0.3319, 0.0149], ["N", 0.6665, 0.6684, 0.0139], ["N", 0.8332, 0.9963, 0.0131], ["N", 0.6638, 0.1667, 0.0145], ["N", 0.8314, 0.4986, 0.013], ["N", 0.9997, 0.8312, 0.0142], ["N", 0.9963, 0.3294, 0.0134], ["Ga", 0.1667, 0.6668, 0.0567], ["Ga", 0.3328, 0.9998, 0.0562], ["Ga", 0.1664, 0.1665, 0.0567], ["Ga", 0.3322, 0.5001, 0.0565], ["Ga", 0.5, 0.8331, 0.0563], ["Ga", 0.4999, 0.3327, 0.057], ["Ga", 0.6674, 0.668, 0.0565], ["Ga", 0.8333, 0.9992, 0.056], ["Ga", 0.6664, 0.1668, 0.0566], ["Ga", 0.8331, 0.4999, 0.0562], ["Ga", 0.0004, 0.8333, 0.0565], ["Ga", 0.9994, 0.3324, 0.0562], ["N", 0.0, 0.5, 0.0705], ["N", 0.1667, 0.8333, 0.0705], ["N", 0.0, 0.0, 0.0705], ["N", 0.1667, 0.3333, 0.0705], ["N", 0.3333, 0.6667, 0.0705], ["N", 0.3333, 0.1667, 0.0705], ["N", 0.5, 0.5, 0.0705], ["N", 0.6667, 0.8333, 0.0705], ["N", 0.5, 0.0, 0.0705], ["N", 0.6667, 0.3333, 0.0705], ["N", 0.8333, 0.6667, 0.0705], ["N", 0.8333, 0.1667, 0.0705], ["Ga", 0.0, 0.5, 0.1131], ["Ga", 0.1667, 0.8333, 0.1131], ["Ga", 0.0, 0.0, 0.1131], ["Ga", 0.1667, 0.3333, 0.1131], ["Ga", 0.3333, 0.6667, 0.1131], ["Ga", 0.3333, 0.1667, 0.1131], ["Ga", 0.5, 0.5, 0.1131], ["Ga", 0.6667, 0.8333, 0.1131], ["Ga", 0.5, 0.0, 0.1131], ["Ga", 0.6667, 0.3333, 0.1131], ["Ga", 0.8333, 0.6667, 0.1131], ["Ga", 0.8333, 0.1667, 0.1131], ["N", 0.1667, 0.6667, 0.127], ["N", 0.3333, 1.0, 0.127], ["N", 0.1667, 0.1667, 0.127], ["N", 0.3333, 0.5, 0.127], ["N", 0.5, 0.8333, 0.127], ["N", 0.5, 0.3333, 0.127], ["N", 0.6667, 0.6667, 0.127], ["N", 0.8333, 1.0, 0.127], ["N", 0.6667, 0.1667, 0.127], ["N", 0.8333, 0.5, 0.127], ["N", 0.0, 0.8333, 0.127], ["N", 1.0, 0.3333, 0.127], ["Ga", 0.1667, 0.6667, 0.1697], ["Ga", 0.3333, 1.0, 0.1697], ["Ga", 0.1667, 0.1667, 0.1697], ["Ga", 0.3333, 0.5, 0.1697], ["Ga", 0.5, 0.8333, 0.1697], ["Ga", 0.5, 0.3333, 0.1697], ["Ga", 0.6667, 0.6667, 0.1697], ["Ga", 0.8333, 1.0, 0.1697], ["Ga", 0.6667, 0.1667, 0.1697], ["Ga", 0.8333, 0.5, 0.1697], ["Ga", 0.0, 0.8333, 0.1697], ["Ga", 1.0, 0.3333, 0.1697], ["N", 0.0, 0.5, 0.1836], ["N", 0.1667, 0.8333, 0.1836], ["N", 0.0, 0.0, 0.1836], ["N", 0.1667, 0.3333, 0.1836], ["N", 0.3333, 0.6667, 0.1836], ["N", 0.3333, 0.1667, 0.1836], ["N", 0.5, 0.5, 0.1836], ["N", 0.6667, 0.8333, 0.1836], ["N", 0.5, 0.0, 0.1836], ["N", 0.6667, 0.3333, 0.1836], ["N", 0.8333, 0.6667, 0.1836], ["N", 0.8333, 0.1667, 0.1836], ["Ga", 0.0, 0.5, 0.2262], ["Ga", 0.1667, 0.8333, 0.2262], ["Ga", 0.0, 0.0, 0.2262], ["Ga", 0.1667, 0.3333, 0.2262], ["Ga", 0.3333, 0.6667, 0.2262], ["Ga", 0.3333, 0.1667, 0.2262], ["Ga", 0.5, 0.5, 0.2262], ["Ga", 0.6667, 0.8333, 0.2262], ["Ga", 0.5, 0.0, 0.2262], ["Ga", 0.6667, 0.3333, 0.2262], ["Ga", 0.8333, 0.6667, 0.2262], ["Ga", 0.8333, 0.1667, 0.2262], ["N", 0.1667, 0.6667, 0.2402], ["N", 0.3333, 1.0, 0.2402], ["N", 0.1667, 0.1667, 0.2402], ["N", 0.3333, 0.5, 0.2402], ["N", 0.5, 0.8333, 0.2402], ["N", 0.5, 0.3333, 0.2402], ["N", 0.6667, 0.6667, 0.2402], ["N", 0.8333, 1.0, 0.2402], ["N", 0.6667, 0.1667, 0.2402], ["N", 0.8333, 0.5, 0.2402], ["N", 0.0, 0.8333, 0.2402], ["N", 1.0, 0.3333, 0.2402], ["H", 0.3333, 1.0, 0.2624], ["H", 0.1667, 0.1667, 0.2624], ["H", 0.3333, 0.5, 0.2624], ["H", 0.5, 0.8333, 0.2624], ["H", 0.6667, 0.6667, 0.2624], ["H", 0.6667, 0.1667, 0.2624], ["H", 0.8333, 0.5, 0.2624], ["H", 0.0, 0.8333, 0.2624], ["H", 1.0, 0.3333, 0.2624], ["O", 0.3261, 0.7114, 0.6505], ["O", 0.0791, 0.0043, 0.6999], ["O", 0.6427, 0.3353, 0.9594], ["O", 0.8236, 0.3119, 0.6957], ["O", 0.8245, 0.8065, 0.6974], ["O", 0.4448, 0.9777, 0.8071], ["O", 0.103, 0.7024, 0.7553], ["O", 0.1612, 0.3063, 0.9597], ["O", 0.9472, 0.8441, 0.7521], ["Ti", 0.5597, 0.604, 0.7958], ["Ti", 0.6331, 0.9862, 0.9425], ["O", 0.7763, 0.9609, 0.736], ["O", 0.764, 0.9378, 0.8735], ["O", 0.068, 0.3185, 0.7971], ["O", 0.3072, 0.6648, 0.9596], ["Sr", 0.4654, 0.6307, 0.9249], ["O", 0.2595, 0.0453, 0.7548], ["Ti", 0.9139, 0.5795, 0.8808], ["Ti", 0.6568, 0.1806, 0.677], ["O", 0.8268, 0.2064, 0.6501], ["O", 0.6209, 0.7964, 0.6507], ["O", 0.4806, 0.4082, 0.9081], ["Sr", 0.1126, 0.6302, 0.8072], ["Ti", 0.579, 0.9266, 0.8051], ["Ti", 0.8993, 0.2564, 0.8165], ["O", 0.0153, 0.4959, 0.9599], ["O", 0.0954, 0.8541, 0.8027], ["O", 0.6829, 0.5282, 0.7848], ["O", 0.5548, 0.8485, 0.8431], ["Ti", 0.1532, 0.6273, 0.9384], ["O", 0.0656, 0.0526, 0.8575], ["Ti", 0.6021, 0.4797, 0.8758], ["O", 0.7578, 0.4979, 0.8496], ["O", 0.5365, 0.2248, 0.6991], ["Ti", 0.9417, 0.9696, 0.7284], ["O", 0.3145, 0.2744, 0.698], ["O", 0.0375, 0.0006, 0.6494], ["O", 0.7912, 0.1354, 0.961], ["Ti", 0.1125, 0.8701, 0.7637], ["O", 0.593, 0.6421, 0.7519], ["O", 0.0275, 0.6759, 0.914], ["O", 0.5471, 0.0816, 0.8612], ["Ti", 0.6574, 0.6799, 0.6745], ["O", 0.3243, 0.2079, 0.6495], ["O", 0.4618, 0.2847, 0.8576], ["Ti", 0.9851, 0.5522, 0.7297], ["O", 0.5039, 0.4972, 0.9627], ["O", 0.0168, 0.1665, 0.9113], ["O", 0.7091, 0.1014, 0.9074], ["Ti", 0.9972, 0.8028, 0.9393], ["O", 0.5008, 0.0024, 0.9606], ["Sr", 0.8225, 0.3268, 0.9287], ["O", 0.3351, 0.2006, 0.9597], ["O", 0.0235, 0.7087, 0.6981], ["Ti", 0.6333, 0.4939, 0.7408], ["O", 0.9517, 0.443, 0.8815], ["Ti", 0.0521, 0.8812, 0.8401], ["Ti", 0.9765, 0.3422, 0.6745], ["Ti", 0.7165, 0.4276, 0.8128], ["O", 0.3675, 0.5429, 0.7988], ["O", 0.9953, 0.4133, 0.7497], ["O", 0.5768, 0.2551, 0.8078], ["O", 0.2344, 0.335, 0.8576], ["Ti", 0.1643, 0.6838, 0.6753], ["O", 0.578, 0.5646, 0.8335], ["Ti", 0.4557, 0.116, 0.8347], ["O", 0.0446, 0.995, 0.9597], ["O", 0.266, 0.033, 0.8453], ["O", 0.1479, 0.7988, 0.9591], ["O", 0.5431, 0.7462, 0.7014], ["Ti", 0.4816, 0.8569, 0.6775], ["O", 0.5324, 0.5078, 0.6514], ["Ti", 0.9431, 0.0148, 0.8878], ["O", 0.1188, 0.2928, 0.6507], ["Ti", 0.6079, 0.9716, 0.8801], ["O", 0.5311, 0.0074, 0.65], ["O", 0.5084, 0.8573, 0.9083], ["O", 0.6531, 0.7878, 0.8025], ["O", 0.034, 0.5028, 0.6494], ["O", 0.6423, 0.8363, 0.9585], ["Ti", 0.4823, 0.3317, 0.6775], ["O", 0.595, 0.0187, 0.7009], ["Sr", 0.4986, 0.0856, 0.7453], ["O", 0.8495, 0.6955, 0.9599], ["Ti", 0.4971, 0.3506, 0.9447], ["O", 0.0404, 0.7226, 0.8539], ["O", 0.8618, 0.8134, 0.8387], ["Ti", 0.1628, 0.176, 0.674], ["O", 0.8215, 0.7049, 0.6506], ["Ti", 0.2705, 0.1877, 0.868], ["O", 0.9557, 0.8783, 0.9062], ["O", 0.9513, 0.25, 0.8522], ["Ti", 0.9839, 0.8307, 0.6752], ["Ti", 0.1459, 0.1636, 0.9394], ["O", 0.8743, 0.4101, 0.8086], ["O", 0.1175, 0.7977, 0.6498], ["Ti", 0.1091, 0.4152, 0.8736], ["Ti", 0.6056, 0.8084, 0.7387], ["O", 0.0389, 0.2437, 0.7017], ["O", 0.1775, 0.5144, 0.842], ["O", 0.0641, 0.1336, 0.751], ["O", 0.0947, 0.5224, 0.7002], ["O", 0.7437, 0.0913, 0.8044], ["O", 0.4796, 0.3236, 0.7507], ["O", 0.6241, 0.6573, 0.8816], ["O", 0.2592, 0.3839, 0.746], ["O", 0.283, 0.2638, 0.7978], ["O", 0.1905, 0.531, 0.907], ["Ti", 0.6813, 0.7683, 0.8477], ["Ti", 0.078, 0.3065, 0.7404], ["O", 0.7465, 0.5028, 0.9015], ["O", 0.5977, 0.5106, 0.7014], ["O", 0.8014, 0.5036, 0.7357], ["O", 0.2457, 0.1538, 0.9056], ["Ti", 0.2367, 0.3866, 0.8168], ["Ti", 0.2871, 0.2365, 0.759], ["O", 0.5222, 0.8703, 0.7641], ["O", 0.3197, 0.8155, 0.6966], ["O", 0.6156, 0.2981, 0.6502]]}, "structure_after_r2scan": {"lattice_angstrom": [[9.567, 5.524, 0.0], [-9.567, 5.524, 0.0], [0.0, 0.0, 45.924]], "sites_fractional": [["Ga", 0.0041, 0.5021, 0.6103], ["Ga", 0.164, 0.8328, 0.6106], ["Ga", 0.0041, 0.0015, 0.6108], ["Ga", 0.1639, 0.3315, 0.6111], ["Ga", 0.3338, 0.6719, 0.6115], ["Ga", 0.3337, 0.1713, 0.6104], ["Ga", 0.5031, 0.5018, 0.612], ["Ga", 0.6636, 0.8321, 0.6113], ["Ga", 0.5039, 0.0027, 0.6106], ["Ga", 0.6633, 0.3321, 0.6111], ["Ga", 0.8329, 0.6705, 0.6109], ["Ga", 0.8338, 0.1711, 0.6108], ["N", 0.1681, 0.6694, 0.5962], ["N", 0.3338, 0.0019, 0.5985], ["N", 0.1671, 0.1685, 0.5961], ["N", 0.3338, 0.502, 0.5993], ["N", 0.5006, 0.835, 0.5965], ["N", 0.5003, 0.3363, 0.5964], ["N", 0.6664, 0.668, 0.5967], ["N", 0.8336, 0.0011, 0.5989], ["N", 0.6678, 0.1693, 0.5962], ["N", 0.8335, 0.5016, 0.5988], ["N", 0.9992, 0.8337, 0.5963], ["N", 0.0009, 0.3346, 0.5962], ["Ga", 0.1672, 0.6671, 0.5542], ["Ga", 0.3335, 0.0003, 0.555], ["Ga", 0.1667, 0.167, 0.5542], ["Ga", 0.3335, 0.5003, 0.5554], ["Ga", 0.5001, 0.8335, 0.5544], ["Ga", 0.5002, 0.3341, 0.5544], ["Ga", 0.6665, 0.6667, 0.5545], ["Ga", 0.8333, 0.0001, 0.5552], ["Ga", 0.6669, 0.1672, 0.5543], ["Ga", 0.8333, 0.5002, 0.5551], ["Ga", 0.9998, 0.8333, 0.5542], ["Ga", 0.0003, 0.3334, 0.5542], ["N", 0.0, 0.5, 0.5405], ["N", 0.1667, 0.8333, 0.5405], ["N", 0.0, 0.0, 0.5405], ["N", 0.1667, 0.3333, 0.5405], ["N", 0.3333, 0.6667, 0.5405], ["N", 0.3333, 0.1667, 0.5405], ["N", 0.5, 0.5, 0.5405], ["N", 0.6667, 0.8333, 0.5405], ["N", 0.5, 0.0, 0.5405], ["N", 0.6667, 0.3333, 0.5405], ["N", 0.8333, 0.6667, 0.5405], ["N", 0.8333, 0.1667, 0.5405], ["Ga", 0.0, 0.5, 0.4978], ["Ga", 0.1667, 0.8333, 0.4978], ["Ga", 0.0, 0.0, 0.4978], ["Ga", 0.1667, 0.3333, 0.4978], ["Ga", 0.3333, 0.6667, 0.4978], ["Ga", 0.3333, 0.1667, 0.4978], ["Ga", 0.5, 0.5, 0.4978], ["Ga", 0.6667, 0.8333, 0.4978], ["Ga", 0.5, 0.0, 0.4978], ["Ga", 0.6667, 0.3333, 0.4978], ["Ga", 0.8333, 0.6667, 0.4978], ["Ga", 0.8333, 0.1667, 0.4978], ["N", 0.1667, 0.6667, 0.4839], ["N", 0.3333, 1.0, 0.4839], ["N", 0.1667, 0.1667, 0.4839], ["N", 0.3333, 0.5, 0.4839], ["N", 0.5, 0.8333, 0.4839], ["N", 0.5, 0.3333, 0.4839], ["N", 0.6667, 0.6667, 0.4839], ["N", 0.8333, 1.0, 0.4839], ["N", 0.6667, 0.1667, 0.4839], ["N", 0.8333, 0.5, 0.4839], ["N", 0.0, 0.8333, 0.4839], ["N", 1.0, 0.3333, 0.4839], ["Ga", 0.1667, 0.6667, 0.4413], ["Ga", 0.3333, 1.0, 0.4413], ["Ga", 0.1667, 0.1667, 0.4413], ["Ga", 0.3333, 0.5, 0.4413], ["Ga", 0.5, 0.8333, 0.4413], ["Ga", 0.5, 0.3333, 0.4413], ["Ga", 0.6667, 0.6667, 0.4413], ["Ga", 0.8333, 1.0, 0.4413], ["Ga", 0.6667, 0.1667, 0.4413], ["Ga", 0.8333, 0.5, 0.4413], ["Ga", 0.0, 0.8333, 0.4413], ["Ga", 1.0, 0.3333, 0.4413], ["N", 0.0, 0.5, 0.4274], ["N", 0.1667, 0.8333, 0.4274], ["N", 0.0, 0.0, 0.4274], ["N", 0.1667, 0.3333, 0.4274], ["N", 0.3333, 0.6667, 0.4274], ["N", 0.3333, 0.1667, 0.4274], ["N", 0.5, 0.5, 0.4274], ["N", 0.6667, 0.8333, 0.4274], ["N", 0.5, 0.0, 0.4274], ["N", 0.6667, 0.3333, 0.4274], ["N", 0.8333, 0.6667, 0.4274], ["N", 0.8333, 0.1667, 0.4274], ["Ga", 0.0, 0.5, 0.3847], ["Ga", 0.1667, 0.8333, 0.3847], ["Ga", 0.0, 0.0, 0.3847], ["Ga", 0.1667, 0.3333, 0.3847], ["Ga", 0.3333, 0.6667, 0.3847], ["Ga", 0.3333, 0.1667, 0.3847], ["Ga", 0.5, 0.5, 0.3847], ["Ga", 0.6667, 0.8333, 0.3847], ["Ga", 0.5, 0.0, 0.3847], ["Ga", 0.6667, 0.3333, 0.3847], ["Ga", 0.8333, 0.6667, 0.3847], ["Ga", 0.8333, 0.1667, 0.3847], ["N", 0.1667, 0.6667, 0.3708], ["N", 0.3333, 1.0, 0.3708], ["N", 0.1667, 0.1667, 0.3708], ["N", 0.3333, 0.5, 0.3708], ["N", 0.5, 0.8333, 0.3708], ["N", 0.5, 0.3333, 0.3708], ["N", 0.6667, 0.6667, 0.3708], ["N", 0.8333, 1.0, 0.3708], ["N", 0.6667, 0.1667, 0.3708], ["N", 0.8333, 0.5, 0.3708], ["N", 0.0, 0.8333, 0.3708], ["N", 1.0, 0.3333, 0.3708], ["H", 0.3333, 1.0, 0.3486], ["H", 0.1667, 0.1667, 0.3486], ["H", 0.3333, 0.5, 0.3486], ["H", 0.5, 0.8333, 0.3486], ["H", 0.6667, 0.6667, 0.3486], ["H", 0.6667, 0.1667, 0.3486], ["H", 0.8333, 0.5, 0.3486], ["H", 0.0, 0.8333, 0.3486], ["H", 1.0, 0.3333, 0.3486], ["Ga", 0.0027, 0.4977, 0.0005], ["Ga", 0.1673, 0.8292, 0.9994], ["Ga", 0.0042, 0.9968, 0.0001], ["Ga", 0.1663, 0.3298, 0.9997], ["Ga", 0.3334, 0.6673, 0.9997], ["Ga", 0.3328, 0.1668, 0.0004], ["Ga", 0.5001, 0.4996, 0.0024], ["Ga", 0.6661, 0.8318, 0.9987], ["Ga", 0.5001, 0.9997, 0.0], ["Ga", 0.6648, 0.3304, 0.0001], ["Ga", 0.8344, 0.6663, 0.9997], ["Ga", 0.8305, 0.1612, 0.0], ["N", 0.1668, 0.6646, 0.0145], ["N", 0.3318, 0.9987, 0.013], ["N", 0.1668, 0.1647, 0.0146], ["N", 0.3314, 0.4991, 0.0136], ["N", 0.4999, 0.832, 0.014], ["N", 0.5, 0.3316, 0.0149], ["N", 0.6687, 0.6674, 0.0137], ["N", 0.836, 0.9959, 0.0132], ["N", 0.6661, 0.1664, 0.0145], ["N", 0.8341, 0.4983, 0.0129], ["N", 0.002, 0.8306, 0.0142], ["N", 0.9991, 0.3292, 0.0135], ["Ga", 0.167, 0.6667, 0.0566], ["Ga", 0.3331, 0.9997, 0.0561], ["Ga", 0.1666, 0.1664, 0.0567], ["Ga", 0.3324, 0.5, 0.0564], ["Ga", 0.5001, 0.8331, 0.0562], ["Ga", 0.5001, 0.3326, 0.0569], ["Ga", 0.6676, 0.6678, 0.0564], ["Ga", 0.8337, 0.9992, 0.056], ["Ga", 0.6665, 0.1667, 0.0565], ["Ga", 0.8334, 0.4999, 0.056], ["Ga", 0.0005, 0.8332, 0.0564], ["Ga", 0.9998, 0.3324, 0.0562], ["N", 0.0, 0.5, 0.0705], ["N", 0.1667, 0.8333, 0.0705], ["N", 0.0, 0.0, 0.0705], ["N", 0.1667, 0.3333, 0.0705], ["N", 0.3333, 0.6667, 0.0705], ["N", 0.3333, 0.1667, 0.0705], ["N", 0.5, 0.5, 0.0705], ["N", 0.6667, 0.8333, 0.0705], ["N", 0.5, 0.0, 0.0705], ["N", 0.6667, 0.3333, 0.0705], ["N", 0.8333, 0.6667, 0.0705], ["N", 0.8333, 0.1667, 0.0705], ["Ga", 0.0, 0.5, 0.1131], ["Ga", 0.1667, 0.8333, 0.1131], ["Ga", 0.0, 0.0, 0.1131], ["Ga", 0.1667, 0.3333, 0.1131], ["Ga", 0.3333, 0.6667, 0.1131], ["Ga", 0.3333, 0.1667, 0.1131], ["Ga", 0.5, 0.5, 0.1131], ["Ga", 0.6667, 0.8333, 0.1131], ["Ga", 0.5, 0.0, 0.1131], ["Ga", 0.6667, 0.3333, 0.1131], ["Ga", 0.8333, 0.6667, 0.1131], ["Ga", 0.8333, 0.1667, 0.1131], ["N", 0.1667, 0.6667, 0.127], ["N", 0.3333, 1.0, 0.127], ["N", 0.1667, 0.1667, 0.127], ["N", 0.3333, 0.5, 0.127], ["N", 0.5, 0.8333, 0.127], ["N", 0.5, 0.3333, 0.127], ["N", 0.6667, 0.6667, 0.127], ["N", 0.8333, 1.0, 0.127], ["N", 0.6667, 0.1667, 0.127], ["N", 0.8333, 0.5, 0.127], ["N", 0.0, 0.8333, 0.127], ["N", 1.0, 0.3333, 0.127], ["Ga", 0.1667, 0.6667, 0.1697], ["Ga", 0.3333, 1.0, 0.1697], ["Ga", 0.1667, 0.1667, 0.1697], ["Ga", 0.3333, 0.5, 0.1697], ["Ga", 0.5, 0.8333, 0.1697], ["Ga", 0.5, 0.3333, 0.1697], ["Ga", 0.6667, 0.6667, 0.1697], ["Ga", 0.8333, 1.0, 0.1697], ["Ga", 0.6667, 0.1667, 0.1697], ["Ga", 0.8333, 0.5, 0.1697], ["Ga", 0.0, 0.8333, 0.1697], ["Ga", 1.0, 0.3333, 0.1697], ["N", 0.0, 0.5, 0.1836], ["N", 0.1667, 0.8333, 0.1836], ["N", 0.0, 0.0, 0.1836], ["N", 0.1667, 0.3333, 0.1836], ["N", 0.3333, 0.6667, 0.1836], ["N", 0.3333, 0.1667, 0.1836], ["N", 0.5, 0.5, 0.1836], ["N", 0.6667, 0.8333, 0.1836], ["N", 0.5, 0.0, 0.1836], ["N", 0.6667, 0.3333, 0.1836], ["N", 0.8333, 0.6667, 0.1836], ["N", 0.8333, 0.1667, 0.1836], ["Ga", 0.0, 0.5, 0.2262], ["Ga", 0.1667, 0.8333, 0.2262], ["Ga", 0.0, 0.0, 0.2262], ["Ga", 0.1667, 0.3333, 0.2262], ["Ga", 0.3333, 0.6667, 0.2262], ["Ga", 0.3333, 0.1667, 0.2262], ["Ga", 0.5, 0.5, 0.2262], ["Ga", 0.6667, 0.8333, 0.2262], ["Ga", 0.5, 0.0, 0.2262], ["Ga", 0.6667, 0.3333, 0.2262], ["Ga", 0.8333, 0.6667, 0.2262], ["Ga", 0.8333, 0.1667, 0.2262], ["N", 0.1667, 0.6667, 0.2402], ["N", 0.3333, 1.0, 0.2402], ["N", 0.1667, 0.1667, 0.2402], ["N", 0.3333, 0.5, 0.2402], ["N", 0.5, 0.8333, 0.2402], ["N", 0.5, 0.3333, 0.2402], ["N", 0.6667, 0.6667, 0.2402], ["N", 0.8333, 1.0, 0.2402], ["N", 0.6667, 0.1667, 0.2402], ["N", 0.8333, 0.5, 0.2402], ["N", 0.0, 0.8333, 0.2402], ["N", 1.0, 0.3333, 0.2402], ["H", 0.3333, 1.0, 0.2624], ["H", 0.1667, 0.1667, 0.2624], ["H", 0.3333, 0.5, 0.2624], ["H", 0.5, 0.8333, 0.2624], ["H", 0.6667, 0.6667, 0.2624], ["H", 0.6667, 0.1667, 0.2624], ["H", 0.8333, 0.5, 0.2624], ["H", 0.0, 0.8333, 0.2624], ["H", 1.0, 0.3333, 0.2624], ["O", 0.3354, 0.712, 0.6508], ["O", 0.0904, 0.0035, 0.7002], ["O", 0.646, 0.3338, 0.9595], ["O", 0.8386, 0.3176, 0.6958], ["O", 0.8343, 0.8064, 0.6983], ["O", 0.4592, 0.9726, 0.808], ["O", 0.1165, 0.7014, 0.7547], ["O", 0.1626, 0.2992, 0.9601], ["O", 0.9576, 0.8449, 0.7531], ["Ti", 0.5727, 0.6002, 0.7961], ["Ti", 0.6415, 0.9855, 0.9424], ["O", 0.7873, 0.9594, 0.7377], ["O", 0.7764, 0.934, 0.8741], ["O", 0.0838, 0.314, 0.797], ["O", 0.3128, 0.6625, 0.9595], ["Sr", 0.4759, 0.6301, 0.9239], ["O", 0.271, 0.042, 0.7546], ["Ti", 0.9252, 0.5741, 0.8794], ["Ti", 0.6712, 0.1848, 0.6766], ["O", 0.837, 0.2084, 0.6503], ["O", 0.63, 0.7998, 0.6513], ["O", 0.493, 0.4088, 0.9077], ["Sr", 0.1348, 0.6273, 0.8054], ["Ti", 0.5935, 0.9231, 0.8049], ["Ti", 0.9152, 0.2529, 0.8161], ["O", 0.0211, 0.4938, 0.96], ["O", 0.1115, 0.8499, 0.8024], ["O", 0.6931, 0.5222, 0.7853], ["O", 0.5717, 0.8481, 0.8434], ["Ti", 0.1594, 0.6216, 0.9378], ["O", 0.0824, 0.0517, 0.8564], ["Ti", 0.6144, 0.4776, 0.875], ["O", 0.7727, 0.4979, 0.8486], ["O", 0.5499, 0.2264, 0.6993], ["Ti", 0.9511, 0.9673, 0.7286], ["O", 0.3251, 0.2724, 0.6986], ["O", 0.0423, 0.0021, 0.65], ["O", 0.7975, 0.1366, 0.9612], ["Ti", 0.1236, 0.8676, 0.7632], ["O", 0.6053, 0.6374, 0.7523], ["O", 0.0341, 0.6697, 0.914], ["O", 0.5655, 0.0848, 0.8618], ["Ti", 0.6666, 0.6798, 0.6745], ["O", 0.3323, 0.2065, 0.65], ["O", 0.4754, 0.2814, 0.8578], ["Ti", 0.9986, 0.5512, 0.729], ["O", 0.5034, 0.4916, 0.9625], ["O", 0.0285, 0.1655, 0.9103], ["O", 0.7239, 0.0993, 0.9077], ["Ti", 0.0041, 0.7967, 0.9386], ["O", 0.5083, 0.0016, 0.9603], ["Sr", 0.8274, 0.3262, 0.9281], ["O", 0.3388, 0.1966, 0.9599], ["O", 0.0343, 0.7106, 0.6984], ["Ti", 0.6456, 0.4901, 0.7405], ["O", 0.9625, 0.4374, 0.8813], ["Ti", 0.0705, 0.8788, 0.8399], ["Ti", 0.99, 0.3463, 0.6739], ["Ti", 0.7351, 0.424, 0.812], ["O", 0.3812, 0.5407, 0.7997], ["O", 0.0127, 0.416, 0.7499], ["O", 0.595, 0.2515, 0.8084], ["O", 0.2481, 0.3311, 0.8577], ["Ti", 0.1781, 0.6891, 0.6753], ["O", 0.5885, 0.5607, 0.8342], ["Ti", 0.4713, 0.1124, 0.8348], ["O", 0.0485, 0.9933, 0.96], ["O", 0.2821, 0.0273, 0.8465], ["O", 0.1532, 0.7983, 0.9592], ["O", 0.554, 0.7461, 0.7017], ["Ti", 0.4957, 0.8597, 0.6769], ["O", 0.5378, 0.5089, 0.652], ["Ti", 0.9585, 0.0145, 0.8864], ["O", 0.1301, 0.2967, 0.651], ["Ti", 0.6221, 0.9703, 0.8803], ["O", 0.5401, 0.0102, 0.65], ["O", 0.5187, 0.8572, 0.9084], ["O", 0.6687, 0.7837, 0.8033], ["O", 0.0421, 0.506, 0.6495], ["O", 0.6488, 0.8354, 0.9588], ["Ti", 0.4927, 0.3317, 0.6775], ["O", 0.6123, 0.0219, 0.7002], ["Sr", 0.5056, 0.0767, 0.7428], ["O", 0.8559, 0.6917, 0.9596], ["Ti", 0.4998, 0.3466, 0.9442], ["O", 0.0575, 0.7202, 0.854], ["O", 0.8785, 0.8121, 0.8401], ["Ti", 0.173, 0.1767, 0.674], ["O", 0.8284, 0.7046, 0.6511], ["Ti", 0.2844, 0.1838, 0.8681], ["O", 0.9713, 0.8807, 0.906], ["O", 0.9644, 0.2443, 0.852], ["Ti", 0.9937, 0.8316, 0.6754], ["Ti", 0.151, 0.1593, 0.9391], ["O", 0.8948, 0.4093, 0.8086], ["O", 0.1285, 0.8027, 0.6502], ["Ti", 0.1204, 0.4095, 0.8733], ["Ti", 0.6181, 0.8035, 0.7389], ["O", 0.0532, 0.2471, 0.7017], ["O", 0.1899, 0.5111, 0.8424], ["O", 0.077, 0.134, 0.751], ["O", 0.1113, 0.5271, 0.6999], ["O", 0.7593, 0.0874, 0.8046], ["O", 0.4921, 0.32, 0.7508], ["O", 0.6404, 0.6563, 0.8819], ["O", 0.2742, 0.3837, 0.7465], ["O", 0.2986, 0.2595, 0.7977], ["O", 0.1991, 0.5256, 0.9073], ["Ti", 0.6968, 0.7663, 0.8477], ["Ti", 0.093, 0.307, 0.7401], ["O", 0.758, 0.4963, 0.9005], ["O", 0.6107, 0.5101, 0.7015], ["O", 0.8155, 0.5032, 0.7367], ["O", 0.2583, 0.1513, 0.9058], ["Ti", 0.2518, 0.3801, 0.8167], ["Ti", 0.2996, 0.2341, 0.7584], ["O", 0.5334, 0.8636, 0.7645], ["O", 0.3343, 0.8204, 0.6967], ["O", 0.6264, 0.3024, 0.6505]]}, "definitions": "The barrier for holes is the channel's valence edge less the insulator's, and that for electrons is the insulator's conduction edge less the channel's. By our own rule, the glass's valence edge passes over one filled level for every 20 anions, which in oxides usually puts it 0.2 to 0.7 eV under the highest, and with nitrogen can put it further. Its conduction edge passes over up to as many empty levels that are spread over fewer than ten atoms.", "run_times": ["r²SCAN and HSE06 on the channel's crystal (4 atoms): 11 s on 16 vCPUs (Intel Xeon).", "melt, quench and vibrations of the glass with PET-MAD, 6 runs (104 atoms): 816 to 1,072 s each on 4 vCPUs (Intel Xeon).", "r²SCAN relaxation of the glass in the DFT code, 6 runs (104 atoms): 314 to 592 s each on 16 vCPUs (AMD EPYC, Intel Xeon).", "levels of the glass in the DFT code, once with HSE06 and twice with dielectric-dependent PBE0, 6 runs (104 atoms): 288 to 495 s each on 16 vCPUs (AMD EPYC).", "melt and quench of the insulator on the channel with PET-MAD, 10 runs (287 atoms): 1,360 to 2,589 s each on 16 vCPUs (AMD EPYC).", "r²SCAN relaxation of the stack in the DFT code, 10 runs (377 atoms): 445 to 1,117 s each on 16 vCPUs (AMD EPYC, Intel Xeon)."]}